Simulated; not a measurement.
{"formula": "KCuP2Se5", "space_group": "P2_1/c", "property": "spin–orbit splittings at the band edges", "method": {"name": "r²SCAN with spin–orbit coupling", "program": "dft", "known_error": "In our tests on 11 semiconductors with no atom heavier than tellurium, r²SCAN's split-off energies were typically 5% under the measured ones (in Carrier and Wei, arXiv:cond-mat/0403409), while its gaps are usually too narrow, and its spin splittings have had only one test against measurement (Sakano et al., arXiv:1205.3005)."}, "notes": ["The bands, and so the gap, were made self-consistent with spin–orbit coupling, with no atom moved.", "The crystal has an inversion, which with time reversal keeps every level twofold, so no band's spins are split.", "Coordinates of k are in the reciprocal axes of the conventional cell.", "The remaining notes are on the crystal's structure and ground state.", "r²SCAN+rVV10 puts Cu's and Ag's filled d levels too high, so such a compound's gap is typically 0.6 to 1.1 eV too narrow, and can close."], "structure": {"cell": {"a": 10.588, "b": 7.721, "c": 13.062, "beta": 120.96}, "sites": [["K", "4e", 0.1201, 0.1314, 0.2217], ["Cu", "4e", 0.3578, 0.6618, 0.1698], ["P", "4e", 0.305, 0.6542, 0.4205], ["P", "4e", 0.3262, 0.0657, 0.042], ["Se", "4e", 0.115, 0.1871, 0.963], ["Se", "4e", 0.1956, 0.5661, 0.2386], ["Se", "4e", 0.2056, 0.6298, 0.9597], ["Se", "4e", 0.4277, 0.5324, 0.7258], ["Se", "4e", 0.4613, 0.2414, 0.5049]], "relaxed_in": "r²SCAN+rVV10", "starting_structure": "a calculated one from the Materials Project"}, "values": {"r²SCAN_gap_without_the_coupling_eV": 1.51, "r²SCAN_gap_with_the_coupling_eV": 1.51, "valence_top_at": "zone-boundary point k = (0.5, 0, 0)", "conduction_bottom_at": "near k = (0.42, 0.13, 0)", "valence_spin_splitting_meV": 0, "valence_spin_splitting_coefficient_α_eV_Å": 0, "conduction_spin_splitting_meV": 0, "conduction_spin_splitting_coefficient_α_eV_Å": 0}, "ground_state": {"method": "r²SCAN+rVV10", "program": "dft", "energy_above_hull_meV_per_atom": 0, "magnetic_order": "none"}, "notes_on_the_results": {"notes": ["Without the coupling, neither edge is a threefold level that lies clear of the other bands, so no split-off energy is given."]}, "run_times": {"this_property": ["r²SCAN single point (36 atoms, 12 k-points): 26 s on 4 vCPUs (Intel Xeon).", "r²SCAN single point (36 atoms, 48 k-points): 52 s on 16 vCPUs (Intel Xeon).", "r²SCAN single point with band energies, 3 runs (36 atoms, 12 k-points): from 22 s (bands at 50 k-points) to 85 s (bands at 51 k-points) on 16 vCPUs, summing to 3.0 min.", "r²SCAN+SOC single point with band energies (36 atoms, 12 k-points, with a search for the band edges over many further k-points): 52 s on 16 vCPUs (AMD EPYC).", "Together these used 78 vCPU-minutes."]}}